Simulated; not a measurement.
{"formula": "Ba2PdCu3Sb4", "space_group": "P-4m2", "property": "optical response and colour of a metal", "method": {"name": "r²SCAN", "program": "dft", "known_error": "In our tests on 21 metals, its reflectance near 633 nm missed the measured one by 4 percentage points in the median, but by 19 to 28 in copper, TiN and AuAl₂, and in an earlier test by 38 in VN."}, "notes": ["The spectrum is that of independent particles, without local fields or spin–orbit coupling. The free electrons' damping isn't calculated, but taken as 0.1 eV. The transitions between bands are smeared by 0.1 eV, and their lifetimes, which would smooth peaks and dips, are left out.", "A reflectance is a flat surface's at normal incidence, and the colour is that of its mirror reflection in daylight. They and ε are means over polarisations. The film is free-standing and has that mean ε, and the sunlight is AM1.5G. The sphere is far smaller than the wavelength, and a value for a range is a mean over photon energy. The dip is the lowest clear local minimum from 390 to 750 nm, and its place is only rough.", "r²SCAN puts the filled d bands of Cu too high, so any transitions from them begin too low, in a true metal by some tenths of an eV.", "The lowest plasmon is taken as the first energy at which ε₁ rises through zero with an ε₂ under 2, or under 5 if that zero is sharp. The strongest peak of energy loss can lie far higher. Over 8 eV ε₁ often grazes zero, so the plasmon can be many eV wide, and another zero could have counted. Its energy hasn't been tested against measurement."], "values": {"unscreened_plasma_energy_of_free_electrons_eV": 4.15, "least_unscreened_plasma_energy_over_polarisations_eV": 2.52, "polarisation_of_plasmon_and_onset": "across c", "lowest_plasmon_eV": 12.26, "interband_onset_eV": null, "reflectance_percent": {"450 nm": 43, "550 nm": 37, "633 nm": 35, "650 nm": 37}, "permittivity_at_633_nm": {"ε1": 2.0, "ε2": 6.4}, "dip_in_reflectance": {"wavelength_nm": 610, "reflectance_percent": 33}, "interband_ε2": {"0.5 eV": 75, "0.75 eV": 47, "1 eV": 19, "1.25 eV": 7.5, "1.5 eV": 7.2, "2 eV": 6.4, "3 eV": 13, "5 eV": 7.3}, "colour_CIELAB": {"L*": 67, "a*": 2, "b*": -7, "C*": 8}, "sunlight_absorbed_by_an_opaque_piece_percent": 46, "daylight_through_a_10_nm_film_percent": 44, "width_of_hyperbolic_range_eV": 0.0, "absorption_of_a_small_sphere_in_water_um2_per_um3": {"400 to 700 nm": 17, "700 to 1350 nm": 10}, "mean_interband_ε2_from_800_to_2500_nm": 27}, "structure": {"cell": {"a": 4.734, "c": 10.652}, "sites": [["Ba", "2g", 0, 0.5, 0.2421], ["Pd", "1a", 0, 0, 0], ["Cu", "1b", 0.5, 0.5, 0], ["Cu", "2g", 0, 0.5, 0.6246], ["Sb", "1c", 0.5, 0.5, 0.5], ["Sb", "1d", 0, 0, 0.5], ["Sb", "2g", 0, 0.5, 0.8746]], "relaxed_in": "r²SCAN", "starting_structure": "a calculated one from the Alexandria database"}, "ground_state": {"method": "r²SCAN", "program": "dft", "energy_above_hull_meV_per_atom": 29, "magnetic_order": "none"}, "notes_on_the_results": {"notes": ["The free electrons' plasma energy is 4.15 eV (4.8 across c and 2.5 along c). The plasmon is given for light polarised across c, where the crystal conducts best. That polarisation's ε₁ first rises through zero at 1.99 eV, but with an ε₂ of 7.2 that is too damped to count as a plasmon. The lowest zero that is sharp, or has little loss, is the plasmon at 12.26 eV.", "Up to 8 eV, the mean ε₂ of the transitions between bands has a local peak of 13 at 2.8 eV. For light polarised across c, the ε₂ of the transitions between bands is already over 1 at 0.3 eV, the lowest energy that is looked at, so no onset is given. A clear window, in which it stays under 1 just above the plasmon, is looked for only where the plasmon lies under 5 eV.", "At 633 nm, by axis, ε is −0.61 + 7.1i across c and 7.2 + 5.1i along c. Depending on the polarisation, it reflects 39% across c and 27% along c, a contrast of 12 points.", "Between 0.5 and 5 eV, a small sphere of it in water absorbs with its most prominent peak at 1.87 eV, where its cross-section for each volume is 21 μm² per μm³ and ε is −2.5 + 7.2i for the polarisation that absorbs most. By 5 eV that cross-section has risen further, to 67. The sphere's plasmon needs ε₁ near −3.5 and a small ε₂.", "From 2.98 eV to 4.88 eV, ε₁ is negative for one polarisation and positive for another, and that is the widest of several such stretches. But to count as hyperbolic it has to be larger in size than ε₂ in both, and no such range is 0.05 eV wide. Within that stretch it comes nearest at 3.71 eV, where ε is −1.7 + 8.8i across c and 1.8 + 8.9i along c."]}, "run_times": {"this_property": ["r²SCAN single point with independent-particle optics (10 atoms, 256 k-points, 128-point k-mesh for the optics, 162 bands, k·p interpolation between the k-points): 2.6 min on 4 vCPUs (AMD EPYC)."]}}